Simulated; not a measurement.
{"formula": "Ag3(NO3)2(SCN)", "space_group": "P-1", "property": "relaxed structure and formation energy", "method": {"name": "r²SCAN", "program": "dft", "known_error": "On oxides and halides in our tests, it missed measured formation enthalpies by 0.07 eV per atom and volumes by 1% on average. Its competing phases and elements may have used any of our builds. Put on one zero, their energies agreed within 0.13 meV per atom in nine of ten, but about one magnetic run in fifty ended in another state."}, "notes": ["A learned potential took the relaxation's first steps, and DFT finished it. No distortion of lower symmetry was looked for, except any that an order of spins or orbitals brings, so the crystal may be unstable against one.", "The hull is built from a list of measured and predicted phases of these elements, in the same method. Most of those were relaxed by a learned potential and then loosely by DFT, which in a few left the potential's cell as it was.", "In our tests the cohesive energies of 22 transition metals missed by 0.4 eV per atom on average, and a compound carries its elements' errors in proportion.", "A label such as Ag1 counts that element's sites, in the structure's order.", "Our list of phases has no other structure of this formula, so none was compared.", "r²SCAN puts Cu's and Ag's filled d levels too high, so such a compound's gap is typically 0.8 to 1.5 eV too narrow, and can close."], "values": {"formation_energy_eV_per_atom": -0.157, "energy_above_hull_meV_per_atom": 654, "cohesive_energy_eV_per_atom": 3.77, "band_gap_eV": 2.31, "gap_is_direct": false, "least_direct_gap_eV": 2.47, "density_g_per_cm3": 4.33, "volume_Å3_per_atom": 13.84, "magnetic_order": "none", "dimensions_of_bonding": 3, "is_polar": false, "nearest_neighbours_Å": {"C–N": 1.17, "N–O": 1.24, "C–S": 1.65, "Ag–N": 2.26, "Ag–O": 2.37, "Ag–S": 2.58}, "neighbours": {"Ag1": "4 O (2 at 2.37 and 2 at 2.72 Å, the nearest two 180° apart), 2 S at 2.80 Å and 2 Ag at 3.14 Å [AgO₄S₂ octahedron, uneven bonds, angles 71 to 109°; 2 more O at 3.11 Å]", "Ag2": "2 S at 2.58 Å, 6 O (2 at 2.69, 2 at 2.71 and 2 at 2.92 Å) and 2 Ag at 3.14 Å", "Ag3": "1 N at 2.26 Å, 5 O (2 at 2.40 to 2.43 and 3 at 2.85 to 3.08 Å), 1 S at 2.68 Å and 2 Ag at 3.18 and 3.24 Å [2 more N at 3.01 to 3.13 Å]", "Ag4": "1 N at 2.32 Å, 6 O at 2.45 to 2.85 Å, 1 S at 2.72 Å and 2 Ag at 3.18 and 3.24 Å [1 more N at 3.02 Å]", "C": "1 N at 1.17 Å and 1 S at 1.65 Å (N–C–S 178°)", "N1 and N3": "3 O at 1.24 to 1.27 Å", "N2": "1 C at 1.17 Å and 2 Ag at 2.26 and 2.32 Å", "S": "1 C at 1.65 Å and 4 Ag at 2.58 to 2.80 Å", "O1": "1 N at 1.24 Å and 1 Ag at 2.43 Å (N–O–Ag 106°)", "O2 and O5": "1 N at 1.26 to 1.27 Å and 3 Ag (1 at 2.37 to 2.40 and 2 at 2.69 to 2.85 Å)", "O3": "1 N at 1.25 Å and 3 Ag (1 at 2.58, 1 at 2.82 and 1 at 2.85 Å)", "O4 and O6": "1 N at 1.24 to 1.26 Å and 2 Ag at 2.45 to 2.92 Å"}, "shortest_distances_of_other_pairs_Å": {"Ag–C": 3.06}, "lowest_mixture_of_other_formulas": [{"formula": "Ag3SO4", "space_group": "Fm-3m", "share_of_atoms": 0.571, "formation_energy_eV_per_atom": -0.901, "structure_is_from": "our own calculations"}, {"formula": "N2", "space_group": "Pa-3", "share_of_atoms": 0.214, "formation_energy_eV_per_atom": -0.016, "structure_is_from": "the Materials Project"}, {"formula": "CO2", "space_group": "Pa-3", "share_of_atoms": 0.214, "formation_energy_eV_per_atom": -1.365, "structure_is_from": "the Materials Project"}], "energy_above_that_mixture_meV_per_atom": 654}, "measured": ["The calculation began from the structure of COD 7110523 (doi:10.1039/a901876j).", "Measured: density 4.4 g/cm³ (single crystal, X-ray density, X-ray diffraction).", "Measured: volume 14.09 Å³/atom (293 K, diffraction)."], "structure": {"cell": {"a": 6.287, "b": 7.959, "c": 8.075, "alpha": 105.9, "beta": 93.64, "gamma": 91.57}, "sites": [["Ag", "1a", 0, 0, 0], ["Ag", "1d", 0.5, 0, 0], ["Ag", "2i", 0.0471, 0.648, 0.3143], ["Ag", "2i", 0.4502, 0.2728, 0.6342], ["C", "2i", 0.2748, 0.6073, 0.9388], ["N", "2i", 0.1711, 0.942, 0.6335], ["N", "2i", 0.265, 0.4851, 0.8179], ["N", "2i", 0.316, 0.3178, 0.2837], ["S", "2i", 0.2808, 0.7786, 0.1089], ["O", "2i", 0.0731, 0.8006, 0.6202], ["O", "2i", 0.1924, 0.0582, 0.7772], ["O", "2i", 0.2502, 0.9736, 0.5062], ["O", "2i", 0.2423, 0.3009, 0.1332], ["O", "2i", 0.2793, 0.4499, 0.4044], ["O", "2i", 0.4299, 0.2026, 0.3189]], "relaxed_in": "r²SCAN", "before_relaxation": {"source": "a measured one from the Crystallography Open Database", "space_group": "P-1", "cell": {"a": 6.569, "b": 7.732, "c": 8.031, "alpha": 104.09, "beta": 93.94, "gamma": 90.04}, "sites": [["Ag", "1a", 0, 0, 0], ["Ag", "1d", 0.5, 0, 0], ["Ag", "2i", 0.0237, 0.6437, 0.3231], ["Ag", "2i", 0.4583, 0.2696, 0.6359], ["C", "2i", 0.2695, 0.6115, 0.9362], ["N", "2i", 0.1699, 0.9376, 0.6333], ["N", "2i", 0.2666, 0.4917, 0.8189], ["N", "2i", 0.3174, 0.322, 0.2862], ["S", "2i", 0.2711, 0.7854, 0.1063], ["O", "2i", 0.069, 0.8077, 0.646], ["O", "2i", 0.2088, 0.0635, 0.7622], ["O", "2i", 0.2354, 0.9465, 0.4943], ["O", "2i", 0.2445, 0.3159, 0.1382], ["O", "2i", 0.2774, 0.4518, 0.4098], ["O", "2i", 0.4269, 0.2013, 0.3171]]}}, "notes_on_the_results": {"notes": ["Through its 1 to 2 S and 4 to 6 O, each Ag shares faces with 1 to 2 Ag, edges with 1 to 3 Ag and 0 to 2 N, and corners with 6 to 8 Ag and 1 to 4 N. Through its 3 O, N1 shares edges with 2 Ag, and corners with 4 Ag. Through its 3 O, N3 shares edges with 3 Ag, and corners with 2 Ag. That count leaves out C.", "The formation energy is relative to fcc Ag, graphite, N₂ molecules, orthorhombic S₈ and O₂ molecules.", "No moments survive from a start with parallel spins.", "The band gap is indirect, from Γ to the zone-boundary point k = (0.5, 0, 0). The least direct gap lies at a point near k = (0.17, 0.07, −0.01). Here k is in the reciprocal axes of the conventional cell."]}, "run_times": {"relaxation_and_ground_state": ["The learned potential PET-MAD, first guess at the structure, which DFT may not use (28 atoms): 18 s on 4 vCPUs (AMD EPYC).", "r²SCAN single point, 2 runs (28 atoms): 13 s (24 k-points, spin-polarised) and 18 s (96 k-points) on 16 vCPUs (AMD EPYC).", "r²SCAN relaxation (28 atoms, 24 k-points, 11 steps): 25 s on 16 vCPUs (AMD EPYC).", "r²SCAN single point with band energies, 3 runs (28 atoms, 24 k-points): from 10 s (bands at 15 k-points) to 21 s (bands at 125 k-points) on 16 vCPUs (AMD EPYC), summing to 46 s.", "Together these used 28 vCPU-minutes."]}}